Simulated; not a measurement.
{"formula": "Cs5InPb8", "space_group": "R-3m", "property": "relaxed structure and formation energy", "method": {"name": "r²SCAN", "program": "our DFT code", "known_error": "On alloys and other crystals with few anions or none in our tests, it missed measured formation enthalpies by 0.05 eV per atom and volumes by 1.5% on average. Its competing phases and elements may have used any of our builds. Put on one zero, their energies agreed within 0.13 meV per atom in nine of ten, but about one magnetic run in fifty ended in another state."}, "notes": ["A learned potential took the relaxation's first steps, and DFT finished it. No distortion of lower symmetry was looked for, except any that an order of spins or orbitals brings, so the crystal may be unstable against one.", "The values with spin–orbit coupling rest on a further run, with no atom moved. All the others leave it out. In our tests on six compounds, our DFT code and VASP differed by 0.01 eV per atom on average in the coupling's effect on the formation energy.", "The hull is built from a list of measured and predicted phases of these elements, in the same method. Most of those were relaxed by a learned potential and then loosely by DFT, which in a few left the potential's cell as it was.", "Without spin–orbit coupling, which lowers free atoms of Tl, Pb, Bi and Po, the cohesive energy is too high.", "A label such as Cs1 counts that element's sites, in the structure's order.", "The formation energy is relative to bcc Cs, tetragonal In and fcc Pb.", "Our list of phases has no other structure of this formula, so none was compared."], "caution": "Some of these results are doubtful; see the notes after them.", "values": {"formation_energy_eV_per_atom": -0.349, "energy_above_hull_meV_per_atom": 0, "cohesive_energy_eV_per_atom": 2.37, "band_gap_eV": 0.76, "gap_is_direct": true, "least_direct_gap_eV": 0.76, "density_g_per_cm3": 6.44, "volume_Å3_per_atom": 44.92, "magnetic_order": "none", "formation_energy_with_spin_orbit_eV_per_atom": -0.38, "band_gap_with_spin_orbit_eV": 0.72, "least_direct_gap_with_spin_orbit_eV": 0.72, "dimensions_of_bonding": 3, "is_polar": false, "nearest_neighbours_Å": {"Pb–Pb": 3.03, "In–Pb": 3.15, "Cs–Pb": 3.83}, "neighbours": {"Cs1": "12 Pb (6 at 4.61 and 6 at 4.72 Å) and 6 Cs at 4.79 Å", "Cs2": "9 Pb (3 at 3.86 and 6 at 4.23 Å), 4 Cs (1 at 3.94 and 3 at 4.41 Å) and 3 In at 4.32 Å", "Cs3": "10 Pb (1 at 3.83, 6 at 4.19 and 3 at 4.31 Å) and 4 Cs (1 at 3.94 and 3 at 4.79 Å)", "In": "6 Pb at 3.15 Å and 6 Cs at 4.32 Å", "Pb1": "3 Pb at 3.03 Å and 7 Cs (1 at 3.83, 3 at 4.31 and 3 at 4.61 Å)", "Pb2": "3 Pb (1 at 3.03 and 2 at 3.27 Å), 1 In at 3.15 Å and 6 Cs at 3.86 to 4.72 Å [2 more Pb at 4.15 Å]"}, "lowest_mixture_of_other_formulas": [{"formula": "Cs4Pb9", "space_group": "P2_1/c", "share_of_atoms": 0.619, "formation_energy_eV_per_atom": -0.332, "structure_is_from": "the Materials Project"}, {"formula": "CsPb", "space_group": "I4_1/acd", "share_of_atoms": 0.286, "formation_energy_eV_per_atom": -0.406, "structure_is_by_analogy": true}, {"formula": "CsIn3", "space_group": "I-4m2", "share_of_atoms": 0.095, "formation_energy_eV_per_atom": -0.283, "structure_is_from": "the Materials Project"}], "energy_above_that_mixture_meV_per_atom": -1}, "structure": {"cell": {"a": 7.426, "c": 39.499}, "sites": [["Cs", "3a", 0, 0, 0], ["Cs", "6c", 0, 0, 0.1795], ["Cs", "6c", 0, 0, 0.2792], ["In", "3b", 0, 0, 0.5], ["Pb", "6c", 0, 0, 0.3761], ["Pb", "18h", 0.1469, 0.8531, 0.5638]], "relaxed_in": "r²SCAN", "before_relaxation": {"source": "a guess, made by putting other elements into another crystal's structure, and relaxing or resizing it with learned potentials", "space_group": "R-3m", "cell": {"a": 7.386, "c": 39.79}, "sites": [["Cs", "3a", 0, 0, 0], ["Cs", "6c", 0, 0, 0.1803], ["Cs", "6c", 0, 0, 0.2795], ["In", "3b", 0, 0, 0.5], ["Pb", "6c", 0, 0, 0.3773], ["Pb", "18h", 0.149, 0.851, 0.5633]]}}, "notes_on_the_results": {"notes": ["The relaxed crystal is itself among the listed phases, one built by analogy with a form of K₅InPb₈.", "No moments survive from a start with parallel spins.", "The band gap is direct, at the zone-boundary point k = (0, 0.5, 1). Here k is in the reciprocal axes of the conventional cell.", "Spin–orbit coupling changes the gap by at most a third, and on average narrows the direct gaps by under a third of the least one, so the bands are taken not to be inverted by it.", "Spin–orbit coupling narrows the gap in r²SCAN little, if at all. In our tests on such compounds of Pb, Bi or Po, that gap was typically 20 to 30% narrower than HSE06's, which may itself be too wide."]}, "run_times": {"relaxation_and_ground_state": ["The learned potential PET-MAD, first guess at the structure, which DFT may not use (14 atoms): 11 s on 4 vCPUs (AMD EPYC).", "Our DFT code, r²SCAN single point, 2 runs (14 atoms, 25 k-points): 17 s and 28 s (spin-polarised) on 4 vCPUs (Intel Xeon).", "Our DFT code, r²SCAN relaxation, 2 runs (14 atoms, 7 steps): 17 s (32 k-points) and 19 s (64 k-points) on 16 vCPUs (Intel Xeon).", "Our DFT code, r²SCAN single point with band energies, 2 runs (14 atoms, 49 k-points): 22 s (bands at 46 k-points) and 27 s (bands at 50 k-points) on 16 vCPUs (Intel Xeon).", "Our DFT code, r²SCAN+SOC single point with band energies, 2 runs (14 atoms, 25 k-points): 20 s (bands at 6 k-points) and 28 s (with a search for the band edges over many further k-points) on 16 vCPUs (Intel Xeon).", "Together these used 39 vCPU-minutes."]}}